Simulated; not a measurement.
{"formula": "AgBO2", "space_group": "Cc", "property": "point defect", "of": {"defect": "Cl on O's site", "site": ["O", "4a", 0.2612, 0.1445, 0.7315]}, "method": {"name": "HSE06 supercell at one k-point, with the atoms held where r²SCAN left them after a search in PBEsol, and corrected for its size", "program": "VASP 6.6.1, with our DFT code for the band gap and the permittivities, and pydefect 0.10.1 for the correction", "known_error": "Twenty donors' levels were 0.13 eV from measured ones on average, but the eight deeper than 0.1 eV were 0.3 off and the worst 1.2."}, "notes": ["Charges from +1 to −1 were calculated, in a supercell of 72 atoms whose images lie 10.4 Å apart. There, at one mean-value k-point, away from Γ, VASP relaxed twelve defect structures with PBEsol, and then, with r²SCAN, the best at each charge that the defect held. A relaxation stops, often at its first step in the second functional, once it is predicted to gain under 4 meV more in the first or 8 meV in the second, and that gain is counted. One that runs out of steps may have up to 50 meV left. The size correction (after Kumagai and Oba) uses a static permittivity of 4.4 to 7.5 by axis. Of two sites it is on the one that is lowest at a charge of +1, by 1.22 eV in PBEsol. Its other charges were started only there, and on another site its levels may differ.", "The remaining notes are on the crystal's structure and ground state.", "r²SCAN puts Cu's and Ag's filled d levels too high, so such a compound's gap is typically 0.8 to 1.5 eV too narrow, and can close."], "caution": "Some of these results are doubtful; see the notes after them.", "values": {"host_band_gap_eV": 2.77, "stable_charges": null, "transition_levels": [{"charges": "+1/-1", "above_valence_band_eV": null, "below_conduction_band_eV": null}]}, "structure": {"cell": {"a": 4.263, "b": 12.31, "c": 4.413, "beta": 99.51}, "sites": [["Ag", "4a", 0, 0.2405, 0], ["B", "4a", 0.1445, 0.0493, 0.6115], ["O", "4a", 0.0832, 0.0366, 0.2938], ["O", "4a", 0.2612, 0.1445, 0.7315]], "relaxed_in": "r²SCAN", "starting_structure": "a calculated one from the Open Quantum Materials Database"}, "ground_state": {"method": "r²SCAN", "program": "our DFT code", "energy_above_hull_meV_per_atom": 63, "magnetic_order": "none"}, "notes_on_the_results": {"notes": ["VASP then ran HSE06 on two of the defect's structures and on the perfect cell, with the atoms held. Those are the states that were stable in r²SCAN or might become so, and the hybrid hasn't tested any other charge. The valence-band top is the perfect cell's highest level, moved by r²SCAN's step from its k-point to the true top, and the gap of 2.8 eV is HSE06's by our DFT code.", "As the Fermi level rises through the gap, the defect's charge seems to go from +1 to −1. (+1/−1) isn't settled: at a charge of 0, the search for a trapped hole found only one that has at most a quarter of its orbital on any one atom, and whose depth this method can't give. Such a carrier can still be a small polaron that one atom shares with its neighbours. By r²SCAN or r²SCAN+rVV10, with the self-interaction taken out, most that we examined had over two thirds of their orbital on seven atoms. Whatever that state's energy, the charges +1 and −1 cross 1.31 eV above the valence-band top and 1.46 eV below the conduction-band bottom, so the acceptor level is at least that deep. The charge of +1 may not be stable at all, since the state at a charge of 0 may lie lower.", "Counting from the valence-band top, the study from r²SCAN's energies, in the same gap, has (+1/−1) unsettled at 1.24 eV.", "At a charge of +1, it has 1 B at 1.86 Å and 1 Ag at 2.44 Å, where O had 1 B at 1.35 Å and 2 Ag at 2.11 Å (of which 1 Ag is now 2.77 Å away), and lies 0.5 Å off the site, and one Ag atom has moved 0.8 Å off its site. At a charge of −1, it has 1 B at 1.80 Å, where O had 1 B at 1.35 Å and 2 Ag at 2.11 Å (of which 2 Ag are now 3.78 to 3.84 Å away), and lies 2.3 Å off the site, and one Ag atom has moved 1.1 Å towards the defect's site.", "At a charge of −1 at least one starting structure didn't settle, or rearranged the whole cell, and is left out.", "At a charge of −1 it has moved so far that it is really an interstitial beside a vacancy. Only the nearest neighbours are listed, so longer bonds may be left out.", "HSE06 often makes so wide a gap too narrow, by a few tenths of an eV or, in the widest, by over 2 eV, so levels may lie further from one edge or both than is given, and one just inside the true gap may be missed.", "The remaining notes are on the crystal's structure and ground state.", "Another structure of this formula, one from the Materials Project in space group Pbcn, lies 63 meV per atom below the crystal."]}, "run_times": {"this_property": ["Our DFT code, r²SCAN single point (8 atoms, 80 k-points): 17 s on 4 vCPUs (AMD EPYC 7R43).", "Our DFT code, HSE06 single point (8 atoms, 80 k-points): 35 s on 16 vCPUs (AMD EPYC).", "Our DFT code, r²SCAN single point with band energies (8 atoms, 240 k-points, bands at 4 k-points): 17 s on 4 vCPUs (AMD EPYC).", "Our DFT code, r²SCAN DFPT Γ-point phonons, permittivity and Born charges with their ground state (8 atoms, 135 k-points, further k-points of its own for the field's response): 34 s on 16 vCPUs (AMD EPYC).", "pydefect, finite-size charge corrections, 17 runs: 2 to 5 s each on 4 vCPUs, summing to 43 s.", "Its runs, timed or not, include those on the perfect crystal, and the semilocal search for the defect's structures."]}}